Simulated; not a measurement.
{"material": "antimonene on HgI₂", "family": "stacked monolayers of unlike semiconductors", "design": {"first": "HgI2", "second": "antimonene"}, "what": "The band offsets of one monolayer on another. The barrier for an electron is the second sheet's conduction edge less the first's, and for a hole the first's valence edge less the second's. Where a sheet's two faces are of different elements, the one named last faces the other sheet. A polar sheet's free structure may be given either way up. No sheet's stability was tested. Structures are Cartesian, in Å.", "method": "The programs are VASP 6.6.1 (our patched build r9) and our DFT code, both without spin polarisation. Each free sheet is relaxed in r²SCAN+rVV10 in VASP, within its structure type, after a rough relaxation in PBEsol. Its band edges against the vacuum are from HSE06 in VASP, plus a shift by spin–orbit coupling. Its r²SCAN edges, which are given for comparison, are also VASP's, without the coupling. For HgI₂, the spin–orbit shift is from r²SCAN in VASP. For antimonene, the spin–orbit shift is from r²SCAN in VASP. A slightly strained common cell gives the spacing, the binding and the dipole that joining makes, which is added to the offsets. The stack is relaxed in r²SCAN+rVV10 in VASP, with no dipole correction, and then in our DFT code, with a dipole correction, to forces of 0.03 eV/Å. Its binding and dipole are from single points in r²SCAN+rVV10 in our DFT code, with a dipole correction and without spin–orbit coupling. The common cell stands for a twisted or incommensurate stack, on which the spacing and binding depend. The sheets' mixing of states and screening of each other are left out, as are excitons, and an alloy is one ordered cell. The check against measurements used only VASP, with spin–orbit shifts from r²SCAN, so the steps in our DFT code are untested against measurement.", "check_against_measurements": {"summary": "No barrier for electrons was scored against a measurement in this family. Five between dichalcogenides of Mo, W or Pt were missed by 0.07 eV on average (Baranowski 2017, Li 2021, Catanzaro 2023, Zhao 2024, Zhang 2025). The one that was found for another sheet, from MoS₂ into BN, is converted from two measurements for holes that disagree (Xing 2020, Huberich 2026), and the calculation is 1.3 eV under their mean. The barrier for holes failed its check, mostly through doubtful measurements that it missed by up to 2.8 eV, as from WSe₂ into SnS₂ (Zribi 2019). It was 0.4 to 0.5 eV too small into BN from three dichalcogenides (Ulstrup 2019, Sushko 2020, Magorrian 2022), and 0.4 too large from MoSe₂ into PbI₂ (Xiao 2020). From WS₂ into GaS it is 0.97 eV, against 0.58 for stoichiometric GaS and 0.92 for a sulphur-poor film (Lu 2021). The least change below is a guess from those misses. No binding energy was checked.", "properties": {"barrier for electrons": {"bar": "unchecked", "least_change_taken_as_resolved": "0.6 eV"}}, "failed": {"barrier for holes": "an error in a change of 1.12 eV, against a bar of 0.35 and 1.07 for predicting no change, mostly through three doubtful measurements among nine"}}, "caution": "Some of these results are doubtful; see the notes after them.", "first": {"name": "HgI2", "formula": "HgI2", "structure_type": "tetrahedra that share corners, as in red HgI₂", "edges_against_the_facing_vacuum_eV": {"r2SCAN": {"valence": -6.409, "conduction": -4.161}, "HSE06": {"valence": -6.797, "conduction": -3.962}, "HSE06_with_spin_orbit_shift": {"valence": -6.471, "conduction": -3.911}}, "edges_in_this_cell's_zone": ["0.04 Å⁻¹ from Γ", "0.04 Å⁻¹ from Γ"], "gap_eV": 2.56, "least_direct_gap_eV": 2.56, "vacuum_rise_from_far_to_facing_side_eV": -0.0, "before_relaxing": {"symbols": ["Hg", "I", "I"], "cell": [[4.357, 0.0, 0.0], [0.0, 4.357, 0.0], [0.0, 0.0, 17.43608]], "positions": [[0.0, 0.0, 8.71804], [2.1785, 0.0, 7.0], [0.0, 2.1785, 10.43608]]}, "relaxed": {"symbols": ["Hg", "I", "I"], "cell": [[4.359202, 0.0, 0.0], [0.0, 4.359202, 0.0], [0.0, 0.0, 17.593845]], "positions": [[0.0, 0.0, 8.796923], [2.179601, 0.0, 7.0], [0.0, 2.179601, 10.593845]]}}, "second": {"name": "antimonene", "formula": "Sb", "structure_type": "a buckled honeycomb", "edges_against_the_facing_vacuum_eV": {"r2SCAN": {"valence": -5.048, "conduction": -3.543}, "HSE06": {"valence": -5.178, "conduction": -3.441}, "HSE06_with_spin_orbit_shift": {"valence": -4.907, "conduction": -3.442}}, "edges_in_this_cell's_zone": ["Γ", "0.59 Å⁻¹ from Γ"], "gap_eV": 1.466, "least_direct_gap_eV": 1.919, "vacuum_rise_from_far_to_facing_side_eV": -0.0, "before_relaxing": {"symbols": ["Sb", "Sb"], "cell": [[4.292, 0.0, 0.0], [-2.146, 3.716981, 0.0], [0.0, 0.0, 15.506512]], "positions": [[0.0, 0.0, 7.0], [0.0, 2.477987, 8.506512]]}, "relaxed": {"symbols": ["Sb", "Sb"], "cell": [[4.071427, 0.0, 0.0], [-2.035714, 3.525959, 0.0], [0.0, 0.0, 15.631252]], "positions": [[0.0, 0.0, 7.0], [0.0, 2.35064, 8.631252]]}}, "alignment": "type II, with electrons in HgI₂ and holes in antimonene, 1.07 eV apart", "barriers_from_first_into_second_eV": {"electron": 0.391, "hole": -1.485}, "stack": {"principal_strains": [[0.0005, -0.0047], [0.0047, -0.0005]], "spacing_A": 3.573, "rigid_binding_meV_per_A2": 10.33, "rise_of_second_sheet_by_the_dipole_eV": -0.079, "before_relaxing": {"symbols": ["Hg", "I", "I", "Hg", "I", "I", "Hg", "I", "I", "Hg", "I", "I", "Hg", "I", "I", "Hg", "I", "I", "Hg", "I", "I", "Hg", "I", "I", "Hg", "I", "I", "Hg", "I", "I", "Hg", "I", "I", "Hg", "I", "I", "Hg", "I", "I", "Hg", "I", "I", "Hg", "I", "I", "Hg", "I", "I", "Sb", "Sb", "Sb", "Sb", "Sb", "Sb", "Sb", "Sb", "Sb", "Sb", "Sb", "Sb", "Sb", "Sb", "Sb", "Sb", "Sb", "Sb", "Sb", "Sb", "Sb", "Sb", "Sb", "Sb", "Sb", "Sb", "Sb", "Sb", "Sb", "Sb", "Sb", "Sb", "Sb", "Sb", "Sb", "Sb", "Sb", "Sb", "Sb", "Sb", "Sb", "Sb"], "cell": [[12.272118, 0.0, 0.0], [6.136059, 24.670546, 0.0], [0.0, 0.0, 23.284097]], "positions": [[12.272118, 6.167636, 8.796923], [10.738103, 7.709545, 7.0], [10.738103, 4.625727, 10.593845], [9.204089, 3.083818, 8.796923], [7.670074, 4.625727, 7.0], [7.670074, 1.541909, 10.593845], [6.136059, -0.0, 8.796923], [4.602044, 1.541909, 7.0], [10.738104, 23.128636, 10.593845], [15.340148, 15.419091, 8.796923], [13.806133, 16.961, 7.0], [13.806133, 13.877182, 10.593845], [12.272118, 12.335273, 8.796923], [10.738103, 13.877182, 7.0], [10.738103, 10.793364, 10.593845], [9.204089, 9.251455, 8.796923], [7.670074, 10.793364, 7.0], [7.670074, 7.709545, 10.593845], [6.136059, 6.167636, 8.796923], [4.602044, 7.709545, 7.0], [4.602044, 4.625727, 10.593845], [3.06803, 3.083818, 8.796923], [1.534015, 4.625727, 7.0], [1.534015, 1.541909, 10.593845], [0.0, 0.0, 8.796923], [10.738103, 1.541909, 7.0], [16.874163, 23.128636, 10.593845], [15.340148, 21.586727, 8.796923], [13.806133, 23.128636, 7.0], [13.806133, 20.044818, 10.593845], [12.272118, 18.502909, 8.796923], [10.738104, 20.044818, 7.0], [10.738103, 16.961, 10.593845], [9.204089, 15.419091, 8.796923], [7.670074, 16.961, 7.0], [7.670074, 13.877182, 10.593845], [6.136059, 12.335273, 8.796923], [4.602044, 13.877182, 7.0], [4.602044, 10.793364, 10.593845], [3.06803, 9.251455, 8.796923], [13.806133, 10.793364, 7.0], [13.806133, 7.709545, 10.593845], [9.204089, 21.586727, 8.796923], [7.670074, 23.128636, 7.0], [7.670074, 20.044818, 10.593845], [6.136059, 18.502909, 8.796923], [16.874163, 20.044818, 7.0], [4.602044, 16.961, 10.593845], [14.627471, 10.743091, 16.284097], [12.582117, 9.568303, 14.652845], [12.582118, 7.218727, 16.284097], [10.536764, 6.043939, 14.652845], [10.536765, 3.694364, 16.284097], [8.491411, 2.519576, 14.652845], [8.491412, 0.17, 16.284097], [12.582118, 23.665758, 14.652845], [16.672824, 21.316182, 16.284097], [14.627471, 20.141394, 14.652845], [14.627471, 17.791818, 16.284097], [12.582118, 16.61703, 14.652845], [12.582118, 14.267455, 16.284097], [10.536764, 13.092667, 14.652845], [10.536765, 10.743091, 16.284097], [8.491411, 9.568303, 14.652845], [8.491412, 7.218727, 16.284097], [6.446058, 6.043939, 14.652845], [6.446059, 3.694364, 16.284097], [4.400705, 2.519576, 14.652845], [4.400706, 0.17, 16.284097], [8.491412, 23.665758, 14.652845], [12.582118, 21.316182, 16.284097], [10.536765, 20.141394, 14.652845], [10.536765, 17.791818, 16.284097], [8.491411, 16.61703, 14.652845], [8.491412, 14.267455, 16.284097], [6.446058, 13.092667, 14.652845], [6.446059, 10.743091, 16.284097], [4.400705, 9.568303, 14.652845], [4.400706, 7.218727, 16.284097], [2.355352, 6.043939, 14.652845], [2.355353, 3.694364, 16.284097], [12.582117, 2.519576, 14.652845], [0.31, 0.17, 16.284097], [16.672824, 23.665758, 14.652845], [8.491412, 21.316182, 16.284097], [6.446058, 20.141394, 14.652845], [6.446059, 17.791818, 16.284097], [4.400705, 16.61703, 14.652845], [4.400706, 14.267455, 16.284097], [14.62747, 13.092667, 14.652845]]}, "relaxed": {"symbols": ["Hg", "I", "I", "Hg", "I", "I", "Hg", "I", "I", "Hg", "I", "I", "Hg", "I", "I", "Hg", "I", "I", "Hg", "I", "I", "Hg", "I", "I", "Hg", "I", "I", "Hg", "I", "I", "Hg", "I", "I", "Hg", "I", "I", "Hg", "I", "I", "Hg", "I", "I", "Hg", "I", "I", "Hg", "I", "I", "Sb", "Sb", "Sb", "Sb", "Sb", "Sb", "Sb", "Sb", "Sb", "Sb", "Sb", "Sb", "Sb", "Sb", "Sb", "Sb", "Sb", "Sb", "Sb", "Sb", "Sb", "Sb", "Sb", "Sb", "Sb", "Sb", "Sb", "Sb", "Sb", "Sb", "Sb", "Sb", "Sb", "Sb", "Sb", "Sb", "Sb", "Sb", "Sb", "Sb", "Sb", "Sb"], "cell": [[12.272118, 0.0, 0.0], [6.136059, 24.670546, 0.0], [0.0, 0.0, 23.036008]], "positions": [[12.23665, 6.176073, 9.1202], [10.692151, 7.757222, 7.361509], [10.701282, 4.507397, 10.820867], [9.192871, 3.051001, 8.941941], [7.619483, 4.703899, 7.268217], [7.626397, 1.421392, 10.658417], [12.281477, 24.667528, 8.744093], [4.566451, 1.657391, 7.079406], [10.682006, 23.100058, 10.481348], [15.224317, 15.541269, 8.907104], [13.740431, 16.943726, 6.971969], [13.731675, 14.082005, 10.799644], [12.169398, 12.427328, 9.115308], [10.675341, 13.881705, 7.229399], [10.673397, 10.878948, 10.938793], [9.154507, 9.296913, 9.153842], [7.620284, 10.845271, 7.367982], [7.657494, 7.723522, 10.961812], [6.137249, 6.222857, 9.118718], [4.557558, 7.805744, 7.395684], [4.581864, 4.622763, 10.86404], [3.111026, 3.125199, 8.98855], [1.500781, 4.705541, 7.275832], [1.516774, 1.440374, 10.619906], [6.168669, 24.673574, 8.704251], [10.675036, 1.608663, 7.036395], [16.8369, 23.040496, 10.367696], [15.27422, 21.592619, 8.518967], [13.698024, 23.193154, 6.813456], [13.69521, 20.152866, 10.370916], [12.12939, 18.550792, 8.648239], [10.67352, 20.052562, 6.766586], [10.675267, 17.126853, 10.591832], [9.067456, 15.499627, 8.91176], [7.638417, 16.94786, 6.971055], [7.607203, 14.063959, 10.82741], [6.047899, 12.422845, 9.108365], [4.559065, 13.912407, 7.239806], [4.549556, 10.931208, 10.963159], [3.012485, 9.332194, 9.200091], [13.755255, 10.849508, 7.383332], [13.732424, 7.734155, 10.940457], [9.206435, 21.641722, 8.569608], [7.665929, 23.226178, 6.814702], [7.677206, 20.124977, 10.387805], [6.056297, 18.597605, 8.63412], [16.838736, 20.063786, 6.749274], [4.541018, 17.213807, 10.555554], [14.66416, 10.682177, 16.227831], [12.682165, 9.521378, 14.526823], [12.634669, 7.163168, 16.142151], [10.629418, 6.037989, 14.44718], [10.583702, 3.637024, 15.998358], [8.600639, 2.532618, 14.259489], [8.494051, 0.10526, 15.763313], [12.699092, 23.651077, 13.966343], [16.736295, 21.261526, 15.818828], [14.769954, 20.045992, 14.137595], [14.642353, 17.77003, 15.857933], [12.722104, 16.522396, 14.140168], [12.604919, 14.291843, 15.926687], [10.630376, 13.037181, 14.279133], [10.577794, 10.762219, 16.013127], [8.544802, 9.5412, 14.411766], [8.536513, 7.178798, 16.02013], [6.471444, 6.030606, 14.399955], [6.484327, 3.579955, 15.865277], [4.423348, 2.496588, 14.194608], [4.458271, 0.016946, 15.606853], [8.477661, 23.641623, 13.986495], [12.586697, 21.258166, 15.525575], [10.605441, 20.078218, 13.817843], [10.582681, 17.798918, 15.547448], [8.493777, 16.536217, 14.04916], [8.564933, 14.286801, 15.813529], [6.428707, 12.995289, 14.412598], [6.537084, 10.690503, 16.091967], [4.416663, 9.480393, 14.600852], [4.477622, 7.090248, 16.155014], [2.410183, 6.002476, 14.5085], [2.438787, 3.551546, 15.973571], [12.617658, 2.517562, 14.329052], [0.417802, 0.072849, 15.80859], [16.736446, 23.62665, 14.218759], [8.590463, 21.225737, 15.508806], [6.400983, 20.056921, 14.09036], [6.551308, 17.751376, 15.769605], [4.42519, 16.46425, 14.36183], [4.47571, 14.212564, 16.111221], [14.721111, 12.971713, 14.524636]]}}, "notes_on_the_results": {"warnings": ["One barrier is too near zero for this method to settle the type of alignment.", "In this cell HgI₂ ripples by 0.6 Å from crest to trough, in r²SCAN+rVV10. The spacing is between the faces' mean heights, and the binding is against the sheets held in that shape.", "In this cell antimonene ripples by 0.8 Å from crest to trough, in r²SCAN+rVV10. The spacing is between the faces' mean heights, and the binding is against the sheets held in that shape."]}, "run_times": ["relaxation in r²SCAN+rVV10, in our DFT code (90 atoms): 106 s on 16 vCPUs (AMD EPYC).", "single point in r²SCAN+rVV10, in our DFT code, 3 runs (42 to 90 atoms): 21 to 35 s each on 16 vCPUs (AMD EPYC)."]}